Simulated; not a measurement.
{"formula": "TmRhB4", "space_group": "Pbam", "property": "optical response and colour of a metal", "method": {"name": "r²SCAN", "program": "our DFT code", "known_error": "In our tests on 21 metals, its reflectance near 633 nm missed the measured one by 4 percentage points in the median, but by 19 to 28 in copper, TiN and AuAl₂, and in an earlier test by 38 in VN."}, "notes": ["The spectrum is that of independent particles, without local fields or spin–orbit coupling. The free electrons' damping isn't calculated, but taken as 0.1 eV. The transitions between bands are smeared by 0.1 eV, and their lifetimes, which would smooth peaks and dips, are left out.", "A reflectance is a flat surface's at normal incidence, and the colour is that of its mirror reflection in daylight. They and ε are means over polarisations. The film is free-standing and has that mean ε, and the sunlight is AM1.5G. The sphere is far smaller than the wavelength, and a value for a range is a mean over photon energy.", "The 4f electrons of Tm are held in the core, so every transition from or to them is missing.", "The lowest plasmon is taken as the first energy at which ε₁ rises through zero with an ε₂ under 2, or under 5 if that zero is sharp. The strongest peak of energy loss can lie far higher. Over 8 eV ε₁ often grazes zero, so the plasmon can be many eV wide, and another zero could have counted. Its energy hasn't been tested against measurement.", "The remaining notes are on the crystal's structure and ground state.", "Tm is calculated as trivalent, with its 4f electrons held in the core, so their moment and levels are left out. Its PAW file is pslibrary's, regenerated with an added f projector that was set by agreement with VASP."], "values": {"unscreened_plasma_energy_of_free_electrons_eV": 2.91, "least_unscreened_plasma_energy_over_polarisations_eV": 2.41, "polarisation_of_plasmon_and_onset": "along b", "lowest_plasmon_eV": 21.32, "interband_onset_eV": null, "reflectance_percent": {"450 nm": 43, "550 nm": 41, "633 nm": 42, "650 nm": 42}, "permittivity_at_633_nm": {"ε1": 9.8, "ε2": 13}, "interband_ε2": {"0.5 eV": 28, "0.75 eV": 23, "1 eV": 18, "1.25 eV": 18, "1.5 eV": 15, "2 eV": 14, "3 eV": 14, "5 eV": 9.1}, "colour_CIELAB": {"L*": 71, "a*": 2, "b*": -1, "C*": 2}, "sunlight_absorbed_by_an_opaque_piece_percent": 54, "daylight_through_a_10_nm_film_percent": 30, "width_of_hyperbolic_range_eV": 0.0, "absorption_of_a_small_sphere_in_water_um2_per_um3": {"400 to 700 nm": 12, "700 to 1350 nm": 6.1}, "mean_interband_ε2_from_800_to_2500_nm": 20}, "structure": {"cell": {"a": 5.911, "b": 11.46, "c": 3.521}, "sites": [["Tm", "4g", 0.1315, 0.1488, 0], ["Rh", "4g", 0.1428, 0.4051, 0], ["B", "4h", 0.022, 0.6932, 0.5], ["B", "4h", 0.1128, 0.5473, 0.5], ["B", "4h", 0.1356, 0.9697, 0.5], ["B", "4h", 0.2088, 0.8127, 0.5]], "relaxed_in": "r²SCAN", "starting_structure": "a calculated one from the Materials Project"}, "ground_state": {"method": "r²SCAN", "program": "our DFT code", "energy_above_hull_meV_per_atom": 0, "magnetic_order_without_4f_moments": "none"}, "notes_on_the_results": {"notes": ["The free electrons' plasma energy is 2.91 eV (3.1 along a, 3.2 along b and 2.4 along c). The plasmon is given for light polarised along b, where the crystal conducts best. That polarisation's ε₁ first rises through zero at 0.76 eV, but with an ε₂ of 20 that is too damped to count as a plasmon. The lowest zero that is sharp, or has little loss, is the plasmon at 21.32 eV.", "For light polarised along b, the ε₂ of the transitions between bands is already over 1 at 0.3 eV, the lowest energy that is looked at, so no onset is given. A clear window, in which it stays under 1 just above the plasmon, is looked for only where the plasmon lies under 5 eV.", "At 633 nm, depending on the polarisation, it reflects 40% along a, 41% along b and 46% along c, a contrast of 5 points by the unrounded values.", "The absorption of a small sphere of it in water has no strong, clear peak between 0.5 and 5 eV, but rises to 44 μm² per μm³ by 5 eV. The sphere's plasmon needs ε₁ near −3.5 and a small ε₂.", "From 6.34 eV to 8 eV, the highest that is looked at, ε₁ is negative for one polarisation and positive for another, and that is the widest of several such stretches. But to count as hyperbolic it has to be larger in size than ε₂ in both, and no such range is 0.05 eV wide. Within that stretch it comes nearest at 7.08 eV, where ε is 2.2 + 6.6i along a, 2.1 + 6.8i along b and −0.72 + 7.0i along c."]}, "run_times": {"this_property": ["Our DFT code, r²SCAN single point with independent-particle optics (24 atoms, 252 k-points, 121 empty bands): 13 min on 16 vCPUs (AMD EPYC)."]}}